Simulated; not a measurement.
{"formula": "KMo(BO3)2", "space_group": "R-3", "property": "magnetic ground state among collinear orders", "method": {"name": "r²SCAN+U (U = 2.7 eV on Mo)", "program": "dft", "known_error": "On oxides and halides with a U in our tests, it told rightly whether a magnet has a net moment or is an antiferromagnet in 158 of 184, missed measured ordered moments by 0.3 μB on average, and gave an order to 10 of 11 that really have none. Its competing phases and elements may have used any of our builds. Put on one zero, their energies agreed within 0.13 meV per atom in nine of ten, but about one magnetic run in fifty ended in another state."}, "notes": ["The moments are spins alone, and a site's is that within a sphere whose radius is about 0.4 of its atom's shortest bond. That holds only a third to three quarters of a 4d or 5d ion's spin.", "The gap in r²SCAN+U may be too narrow, but a U on Mo or W can also open a gap in a crystal that is really a metal.", "The nearest spins form triangles, whose three spins can't all be opposed. So a non-collinear order, which this search leaves out, may be lower.", "A U can give moments to a compound with one d electron that really has none, as it does the metal SrVO₃, and VO₂, whose ions really pair."], "caution": "Some of these results are doubtful; see the notes after them.", "structure": {"cell": {"a": 5.073, "c": 16.702}, "sites": [["K", "3a", 0, 0, 0], ["Mo", "3b", 0, 0, 0.5], ["B", "6c", 0, 0, 0.2314], ["O", "18f", 0.0268, 0.4674, 0.9006]], "relaxed_in": "r²SCAN+U (U = 2.7 eV on Mo)", "starting_structure": "a calculated one from the Alexandria database"}, "values": {"magnetic_order": "antiferromagnetic", "kind_of_order_is_decided_in_this_method": true, "net_moment_μB_per_formula_unit": 0.0, "site_moments_μB": {"Mo": [0.57, -0.57]}, "list_of_orders": [{"order": "spins opposed in 2/3 of the Mo–Mo pairs at 5.07 Å and half at 6.29 Å", "energy_meV_per_magnetic_atom": -1.2}, {"order": "the ground state's order (spins opposed in 2/3 of the Mo–Mo pairs at 5.07 Å and 1/3 at 6.29 Å)", "energy_meV_per_magnetic_atom": -1.1}, {"order": "spins opposed in 2/3 of the Mo–Mo pairs at 5.07 Å and 2/3 at 6.29 Å", "energy_meV_per_magnetic_atom": -1.0}, {"order": "parallel spins", "energy_meV_per_magnetic_atom": 0}]}, "ground_state": {"method": "r²SCAN+U", "program": "dft", "energy_above_hull_meV_per_atom": 71}, "notes_on_the_results": {"notes": ["By their coarse meshes of k-points, the list's energies can be several meV off.", "Spins are opposed in 2/3 of the Mo–Mo pairs at 5.07 Å and in 1/3 at 6.29 Å. The spins form alternating (101) layers, 4.2 Å apart.", "This is the lowest state found from six collinear starts. The list's distances and energies, per Mo, are from rougher runs with fewer k-points, on the structure relaxed from parallel spins. With the full k-points, and relaxed only where that promised a gain, this state lies 1.1 meV per Mo below parallel spins. Relaxing this order promised next to no gain, so its structure is the one to which the parallel start relaxed. The order that is lowest in the list has no final run to set against this one, so the pattern of the opposed spins is in doubt. The list leaves out further states, from +0.2 up.", "The electrons with a U may settle in several states, and this is the lowest that a search found in this cell."]}}